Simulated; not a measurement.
{"formula": "RhAl", "space_group": "Pm-3m", "property": "relaxed structure and ground state", "method": {"name": "OFR2", "program": "VASP 6.6.1", "in_general": "The crystal is relaxed with density functional theory in VASP, a plane-wave PAW code, using OFR2, a meta-GGA functional that takes the density's Laplacian in place of the orbitals' kinetic energy, with spin. DFT starts from a learned potential's guess (PET-MAD or PET-OMat) where that lies near the starting structure, and from the starting structure too where the guess goes far. A few collinear magnetic orders are tried wherever a moment survives, and the relaxation keeps the starting symmetry unless such an order lowers it. All this is at 0 K, for perfectly ordered crystals, without zero-point energy, spin–orbit coupling, a Hubbard U or long-range dispersion forces. VASP gives the energies, forces and stresses, and our own optimiser moves the atoms and the cell, with the stress corrected for the finite cutoff. In our tests 14 of 17 magnets with up to four atoms gave a result, for 4 to 38 core-hours each, and most larger ones hadn't after three hours on 16 CPUs. Its stress missed its energy's slope by enough to move the volumes of elemental H, Mn and Fe by 4 to 5%, and its forces on Zr were noisy by up to 0.08 eV/Å. Two elements that it doesn't take here converged in it to energies that seem too low by over 0.1 eV per atom, and a compound could do the same.", "caveats": ["In our tests this functional took one or more elements, which it isn't run on, to energies that seem too low by over 0.1 eV per atom. A compound could do the same."]}, "structure": {"cell": {"a": 2.973}, "sites": [["Rh", "1a", 0, 0, 0], ["Al", "1b", 0.5, 0.5, 0.5]], "relaxed_in": "OFR2", "starting_structure": "a calculated one from the Materials Project", "before_relaxation": {"space_group": "Pm-3m", "cell": {"a": 2.977}, "sites": [["Rh", "1a", 0, 0, 0], ["Al", "1b", 0.5, 0.5, 0.5]]}}, "values": {"volume_Å3_per_atom": 13.13, "density_g_per_cm3": 8.21, "formation_energy_eV_per_atom": -1.073, "band_gap_eV": 0.0, "magnetic_order": "none"}, "notes_on_the_results": {"notes": ["Relaxed RhAl: space group Pm-3m, 2 atoms in the primitive cell, 13.13 Å³ per atom, 8.21 g/cm³", "Neighbours: Rh has 8 Al at 2.57 Å and 6 Rh at 2.97 Å. Al has 8 Rh at 2.57 Å and 6 Al at 2.97 Å.", "Formation energy: −1.073 eV per atom, from fcc Rh (space group Fm-3m) and fcc Al (space group Fm-3m).", "Magnetism: no moments. No lower state came from starting with parallel spins.", "Band gap (OFR2): none, so it is a metal. The density of states at the Fermi level, averaged over about 0.1 eV, is 0.23 per eV per atom."]}, "run_times": {"this_calculation": ["VASP, OFR2 single point, 3 runs (2 atoms, light settings): from 19 s (1,458 k-points) to 29 s (1,458 k-points, spin-polarised) on 4 vCPUs (AMD EPYC), summing to 72 s.", "The learned potential PET-OMat, finite-difference Hessian to precondition DFT's relaxation, 2 runs (2 atoms): 9 to 12 s each on 4 vCPUs.", "VASP, OFR2 relaxation, 2 runs (2 atoms, 3 steps): 68 s (2,048 k-points) and 77 s (4,394 k-points) on 4 vCPUs (AMD EPYC).", "VASP, OFR2 single point with band energies (2 atoms, 13×13×13 k-mesh, bands at 146 k-points): 47 s on 4 vCPUs (AMD EPYC).", "Together these used 19 vCPU-minutes."]}}